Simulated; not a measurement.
{"formula": "La3As2O", "space_group": "Pnma", "property": "electric field gradients and quadrupole couplings", "method": {"name": "r²SCAN+rVV10", "program": "dft", "known_error": "In our tests on 74 crystals, 83 quadrupole couplings of various elements lay typically 10% from the measured ones, and within 25% four times in five, though small ones can be far off."}, "notes": ["The gradients are for atoms at rest. Vzz is the tensor's principal value of largest size. A coupling is the size of eQVzz/h, for the isotope's tabulated quadrupole moment Q (Stone, IAEA, INDC(NDS)-0833, 2021). A site's number counts its element's sites in the structure's order.", "At La1, La2, La3 and O, a coarser mesh of k-points may change the gradient by up to a quarter, or by 0.04 × 10²¹ V/m² where it is small."], "values": {"sites": {"La1": {"Vzz_1e21_V_per_m2": -16.2, "asymmetry": 0.21, "isotope": "139La", "quadrupole_coupling_size_MHz": 80.5, "highest_NQR_line_MHz": 17.2}, "La2": {"Vzz_1e21_V_per_m2": -4.82, "asymmetry": 0.43, "isotope": "139La", "quadrupole_coupling_size_MHz": 24.0, "highest_NQR_line_MHz": 5.05}, "La3": {"Vzz_1e21_V_per_m2": -5.99, "asymmetry": 0.6, "isotope": "139La", "quadrupole_coupling_size_MHz": 29.9, "highest_NQR_line_MHz": 6.16}, "As1": {"Vzz_1e21_V_per_m2": 3.45, "asymmetry": 0.06, "Vzz_axis": "at 88° to its shortest bond (to La)", "isotope": "75As", "quadrupole_coupling_size_MHz": 25.9, "highest_NQR_line_MHz": 13.0}, "As2": {"Vzz_1e21_V_per_m2": 0.98, "asymmetry": 0.7, "Vzz_axis": "towards a neighbouring La", "isotope": "75As", "quadrupole_coupling_size_MHz": 7.38, "highest_NQR_line_MHz": 3.98}, "O": {"Vzz_1e21_V_per_m2": 0.62, "asymmetry": 0.48, "isotope": "17O", "quadrupole_coupling_size_MHz": 0.382, "highest_NQR_line_MHz": 0.11}}}, "structure": {"cell": {"a": 8.609, "b": 4.262, "c": 16.892}, "sites": [["La", "4c", 0.0021, 0.25, 0.1043], ["La", "4c", 0.1365, 0.25, 0.573], ["La", "4c", 0.3303, 0.25, 0.7739], ["As", "4c", 0.2446, 0.25, 0.9613], ["As", "4c", 0.407, 0.25, 0.2153], ["O", "4c", 0.3798, 0.25, 0.6372]], "relaxed_in": "r²SCAN+rVV10", "starting_structure": "a calculated one from the Alexandria database"}, "ground_state": {"method": "r²SCAN+rVV10", "program": "dft", "energy_above_hull_meV_per_atom": 33, "magnetic_order": "none"}, "notes_on_the_results": {"notes": ["By Löwdin's projections, As1's p orbital along the axis of Vzz holds 1.34 electrons, and the two across it 1.34 each on average; As2's p orbital along the axis of Vzz holds 1.33 electrons, and the two across it 1.32 each on average. These counts move charge from anions to cations, so they compare only between sites with like neighbours, and to about 0.03 electron. In our tests an imbalance of under 0.2 electron followed the gradient poorly."]}, "run_times": {"this_property": ["r²SCAN+rVV10 single point with electric field gradients, 2 runs (24 atoms): 30 s (144 k-points) and 49 s (324 k-points) on 16 vCPUs (Intel Xeon).", "r²SCAN+rVV10 single point (24 atoms, 144 k-points): 31 s on 16 vCPUs (AMD EPYC).", "Together these used 29 vCPU-minutes."]}}